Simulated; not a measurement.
{"formula": "Rb2O", "space_group": "Fm-3m", "property": "band gap under pressure", "method": {"name": "r²SCAN+rVV10, from cells of slightly less and more volume with the shape and atoms relaxed, at 0 K", "program": "dft", "known_error": "In our tests of r²SCAN on nine mostly stiff crystals without moments, the gap's dE/d ln V was on average 1.0 eV from the measured one and its dE/dP 7 meV per GPa, though a soft crystal's error per GPa can be many times that."}, "notes": ["The remaining notes are on the crystal's structure and ground state.", "The gap in r²SCAN+rVV10 is typically 20 to 30% too narrow, by our tests."], "values": {"gap_slope_with_pressure_meV_per_GPa": 107, "gap_slope_with_log_volume_eV": -3.24, "least_direct_gap_slope_with_log_volume_eV": -4.94, "hydrostatic_bulk_modulus_GPa": 30.2}, "structure": {"cell": {"a": 6.691}, "sites": [["Rb", "8c", 0.25, 0.25, 0.25], ["O", "4a", 0, 0, 0]], "relaxed_in": "r²SCAN+rVV10", "starting_structure": "a measured one from the Crystallography Open Database"}, "ground_state": {"method": "r²SCAN+rVV10", "program": "dft", "energy_above_hull_meV_per_atom": 0, "band_gap_eV": 1.79, "magnetic_order": "none"}, "notes_on_the_results": {"notes": ["With 2% less and more volume (steps of 0.02 in ln V), and the shape and atoms relaxed, the pressure changes by +0.63 and −0.57 GPa, which is a bulk modulus of 30.2 GPa.", "The r²SCAN+rVV10 gap changes by +66 meV when squeezed and by −64 meV when stretched, so dE/d ln V is −3.24 eV and dE/dP is 107.5 meV per GPa.", "The least direct gap changes by +100 meV when squeezed and by −97 meV when stretched, so its dE/d ln V is −4.94 eV and its dE/dP is 163.7 meV per GPa."]}, "run_times": {"this_property": ["r²SCAN+rVV10 relaxation in a fixed cell, 3 runs (3 atoms, 8×8×8 k-mesh, 1 step): 4 to 5 s each on 4 vCPUs (AMD EPYC), summing to 13 s.", "r²SCAN+rVV10 single point with band energies, 3 runs (3 atoms, 5×5×5 k-mesh, bands at 20 k-points): 4 to 7 s each on 4 vCPUs (AMD EPYC), summing to 17 s.", "Together these used 2.0 vCPU-minutes."]}}